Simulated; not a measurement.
{"formula": "BaCu2S2", "space_group": "Pnma", "property": "Bader charges", "method": {"name": "r²SCAN, with Bader's analysis of the density", "program": "our DFT code", "known_error": "In our tests on over 100 crystals, our DFT code's and VASP's mean charges of an element differed by 0.01 e in the median, and by about 0.3 e at most, in perchlorates, where our DFT code's match a calculation with all the electrons."}, "notes": ["A Bader charge is not an oxidation state: in a salt it's usually smaller, and in an alloy it also counts how the atoms share the space.", "Our own script averages the atoms' charges, and gives any maximum of the density on a bond between two like atoms of a non-metal or metalloid to those atoms.", "The remaining notes are on the crystal's structure and ground state.", "A real form can lie above another if it is made at high pressure or temperature. DFT can also misrank two forms, as r²SCAN puts rutile above anatase, and hcp Co above bcc.", "r²SCAN puts Cu's and Ag's filled d levels too high, so such a compound's gap is typically 0.6 to 1.1 eV too narrow, and can close."], "structure": {"cell": {"a": 9.238, "b": 4.026, "c": 10.356}, "sites": [["Ba", "4c", 0.2394, 0.25, 0.1759], ["Cu", "4c", 0.0567, 0.25, 0.8858], ["Cu", "4c", 0.0828, 0.25, 0.4561], ["S", "4c", 0.3433, 0.25, 0.4586], ["S", "4c", 0.4814, 0.25, 0.8332]], "relaxed_in": "r²SCAN", "starting_structure": "a measured one from the Crystallography Open Database"}, "values": {"mean_charges_e": {"Ba": 1.4, "Cu": 0.41, "S": -1.11}, "mean_basin_volumes_Å3": {"Ba": 23.9, "Cu": 13.4, "S": 22.8}}, "ground_state": {"method": "r²SCAN", "program": "our DFT code", "energy_above_hull_meV_per_atom": 9, "magnetic_order": "none"}, "notes_on_the_results": {"notes": ["The remaining notes are on the crystal's structure and ground state.", "The crystal lies 9 meV per atom above another structure of this formula, one from our own calculations in space group P2_1/c."]}, "run_times": {"this_property": ["Our DFT code, r²SCAN single point with Bader charges (20 atoms, 96 k-points): 46 s on 4 vCPUs (AMD EPYC)."]}}